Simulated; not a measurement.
{"formula": "CeAgTeS", "space_group": "R-3m", "property": "electric field gradients and quadrupole couplings", "method": {"name": "r²SCAN+rVV10", "program": "dft", "known_error": "In our tests on 74 crystals, none a known magnet or with a U, 83 quadrupole couplings lay typically 10% from the measured ones, but small ones can be far off, and in four salts with nearly degenerate d orbitals Fe's Mössbauer splittings were mostly 1.6 to 3 times too large."}, "notes": ["The gradients are for atoms at rest. Vzz is the tensor's principal value of largest size. A coupling is the size of eQVzz/h, for the isotope's tabulated quadrupole moment Q (Stone, IAEA, INDC(NDS)-0833, 2021).", "Spin–orbit coupling is left out, which can move the gradients at and beside Ce and Te. In our tests it moved some heavy elements' by next to nothing, and Bi's in Bi₂Se₃ by over half.", "The gradients are those of the magnetic state, whose order, uneven filling of the orbitals or slight distortion can give a site a gradient or an asymmetry that the structure's symmetry forbids. Where it makes a site's atoms differ, the largest is given. An NQR line leaves out the hyperfine field of that order, which would split it.", "The remaining notes are on the crystal's structure and ground state.", "r²SCAN leaves the 4f electron of trivalent Ce at the Fermi level, which can make an insulator a metal. A partly filled 4f shell has several states in r²SCAN, and a calculation can end in one that is up to 0.1 eV per atom above the lowest.", "Beside the open 4f shell of trivalent Ce, Eu or Yb, the gap in r²SCAN+rVV10 usually opens at the 4f levels, and was 4 to 8 times too narrow in our tests on five oxides.", "r²SCAN+rVV10 can choose the wrong magnetic order, or give one to a crystal that really has none."], "caution": "The crystal's structure or ground state is in some doubt; see the notes after the results.", "values": {"sites": {"Ag": {"Vzz_1e21_V_per_m2": -0.74, "asymmetry": 0.0}, "Ce": {"Vzz_1e21_V_per_m2": null}, "Te": {"Vzz_1e21_V_per_m2": 3.43, "asymmetry": 0.0}, "S": {"Vzz_1e21_V_per_m2": -0.79, "asymmetry": 0.0, "Vzz_axis": "along c (towards a neighbouring Ce)", "isotope": "33S", "quadrupole_coupling_size_MHz": 1.32, "highest_NQR_line_MHz": 0.662}}}, "structure": {"cell": {"a": 4.637, "c": 34.964}, "sites": [["Ag", "6c", 0, 0, 0.1922], ["Ce", "6c", 0, 0, 0.3856], ["Te", "6c", 0, 0, 0.1107], ["S", "6c", 0, 0, 0.3033]], "relaxed_in": "r²SCAN+rVV10", "starting_structure": "a calculated one from the Alexandria database"}, "ground_state": {"method": "r²SCAN+rVV10", "program": "dft", "energy_above_hull_meV_per_atom": 12, "magnetic_order": "ferromagnetic", "kind_of_order_is_decided_in_this_method": false}, "notes_on_the_results": {"notes": ["In 10²¹ V/m², Vzz comes out as +5.04 (asymmetry 0.00) at Ce. That isn't given as a value, since the f shell may be partly filled, and this calculation can't be relied on for which of its orbitals are filled.", "By Löwdin's projections, S's p orbital along the axis of Vzz holds 1.58 electrons, and the two across it 1.56 each on average. These counts move charge from anions to cations, so they compare only between sites with like neighbours, and to about 0.03 electron. In our tests an imbalance of under 0.2 electron followed the gradient poorly.", "The remaining notes are on the crystal's structure and ground state.", "The magnetic order is undecided, since the lowest states are too close to rank with confidence."]}, "run_times": {"this_property": ["r²SCAN+rVV10 single point with electric field gradients (8 atoms, 242 k-points, spin-polarised): 2.3 min on 4 vCPUs (Intel Xeon).", "r²SCAN+rVV10 single point (8 atoms, 242 k-points, spin-polarised): 2.9 min on 4 vCPUs (Intel Xeon).", "Together these used 21 vCPU-minutes."]}}